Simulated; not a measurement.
{"formula": "KAuCl3", "space_group": "P2_1/c", "property": "orbital make-up of the electronic states", "method": {"name": "r²SCAN+rVV10, with Löwdin's projections of the states", "program": "our DFT code", "known_error": "In our tests on 61 crystals, our DFT code and VASP agreed within 0.05 eV on a centre and 1 point on a share nine times in ten, but another choice of orbitals often changes a share by 10 to 60% of itself, and typically moves a centre by 0.1 eV, or by 0.3 for an early metal's d and 0.7 for a metal's p."}, "notes": ["Our DFT code projects the states on free atoms' orbitals, made orthogonal by Löwdin's method, and our own script averages over energy, so counts and shares are approximate.", "A shell's centre is the mean energy of the middle 80% of its filled states, over all its element's atoms, and its marks are the means around their 10% and 90% points. Its count includes its share of the bonds, so a formally empty shell has one too.", "Energies are from the valence-band top, and states are counted down to −12 eV, or −17 for K 3p and Cl 3p. A shell may have gaps between its marks, so its centre is a mean and needn't be a level. Weight in a distant band can pull a mark far out, and the centre too.", "The shares of the highest filled and the lowest empty state are means over any states that are degenerate with them. Those within 0.3 eV can differ, since a flatter band nearby can outweigh that state.", "The rest of the states lies in shells that aren't named, such as most elements' outer s, or in no orbital, as between the atoms. Most metals' empty p shells aren't projected on, so their neighbours' counts and shares take in part of that weight.", "These states are calculated without spin–orbit coupling, which would split Au 5d."], "caution": "The crystal's structure or ground state is in some doubt; see the notes after the results.", "structure": {"cell": {"a": 6.353, "b": 8.32, "c": 11.927, "beta": 121.58}, "sites": [["K", "4e", 0.2015, 0.1201, 0.7524], ["Au", "2a", 0, 0, 0], ["Au", "2d", 0.5, 0, 0.5], ["Cl", "4e", 0.1631, 0.1537, 0.463], ["Cl", "4e", 0.2592, 0.6506, 0.4601], ["Cl", "4e", 0.337, 0.5071, 0.7715]], "relaxed_in": "r²SCAN+rVV10", "starting_structure": "a calculated one from the Open Quantum Materials Database"}, "values": {"filled_shells": {"K 3p": {"electrons_per_atom": 6.0, "centre_eV": -12.45, "lower_mark_eV": -12.5, "upper_mark_eV": -12.4}, "Au 5d": {"electrons_per_atom": 9.3, "centre_eV": -3.23, "lower_mark_eV": -5.7, "upper_mark_eV": -1.0}, "Cl 3p": {"electrons_per_atom": 5.5, "centre_eV": -2.74, "lower_mark_eV": -5.2, "upper_mark_eV": -1.2}}, "shares_within_0.3_eV_of_the_valence_band_top_percent": {"Cl 3p": 43, "Au 5d": 39, "the rest": 19}, "shares_within_0.3_eV_of_the_conduction_band_bottom_percent": {"Cl 3p": 59, "Au 5d": 36, "the rest": 5}, "shares_of_the_highest_filled_state_percent": {"Cl 3p": 42, "Au 5d": 38, "the rest": 20}, "shares_of_the_lowest_empty_state_percent": {"Cl 3p": 59, "Au 5d": 35, "the rest": 6}}, "ground_state": {"method": "r²SCAN+rVV10", "program": "our DFT code", "energy_above_hull_meV_per_atom": 2, "magnetic_order": "none"}, "notes_on_the_results": {"notes": ["The highest energy at which K 3p holds most of the states is −12.36 eV, and the next band begins 5.90 eV above that.", "The remaining notes are on the crystal's structure and ground state.", "Only estimates put some other structures of this formula higher, so one may still be lower. They rest partly on a stored DFT result in VASP's r²SCAN, shifted by a fit to the scale of our DFT code's r²SCAN+rVV10, and partly on structures that a learned potential relaxed, and DFT didn't.", "In our tests on compounds of Rh, Ir, Pd, Pt or Au with oxygen or a halogen, so narrow a gap in r²SCAN+rVV10 was typically 45 to 65% narrower than HSE06's, which may itself be too wide."]}, "run_times": {"this_property": ["Our DFT code, r²SCAN+rVV10 single point with density of states (20 atoms, 60 k-points, 378-point k-mesh for the density of states): 90 s on 16 vCPUs (Intel Xeon)."]}}